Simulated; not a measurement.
{"formula": "ScMg3Zn8", "space_group": "R3m", "property": "plasma frequency and Fermi velocity", "method": {"name": "r²SCAN", "program": "The DFT code and BoltzTraP2 26.3.1", "known_error": "In our tests on 28 metals, its plasma frequencies missed the measured ones by 13% in the median and were mostly too high, most of all in the magnets Fe and FeSn, at 1.7 and 2.6 times the measured."}, "notes": ["BoltzTraP2 interpolated the bands from 826 irreducible k-points. The sums over the Fermi surface are at 300 K, without spin–orbit coupling. The plasma frequency is Drude's, unscreened. All electrons are taken to have one mean free path λ, which isn't calculated. Correlations that make electrons heavier are left out."], "values": {"plasma_frequency_eV": 4.37, "rms_fermi_velocity_1e5_m_per_s": 5.71, "resistivity_times_mean_free_path_1e-16_ohm_m2": 16.5, "lowest_plasma_frequency_eV": 4.27, "highest_plasma_frequency_eV": 4.42, "resistivity_times_mean_free_path_along_best_axis_1e-16_ohm_m2": 15.6, "resistivity_times_mean_free_path_along_worst_axis_1e-16_ohm_m2": 18.4}, "structure": {"cell": {"a": 5.157, "c": 25.304}, "sites": [["Sc", "3a", 0, 0, 0], ["Mg", "3a", 0, 0, 0.1243], ["Mg", "3a", 0, 0, 0.4986], ["Mg", "3a", 0, 0, 0.6236], ["Zn", "3a", 0, 0, 0.312], ["Zn", "3a", 0, 0, 0.8123], ["Zn", "9b", 0.1664, 0.8336, 0.3953], ["Zn", "9b", 0.1659, 0.8341, 0.8953]], "relaxed_in": "r²SCAN", "starting_structure": "a calculated one from the Alexandria database"}, "ground_state": {"method": "r²SCAN", "program": "dft", "energy_above_hull_meV_per_atom": 16, "magnetic_order": "none"}, "notes_on_the_results": {"notes": ["The plasma frequency is 4.42 eV in the ab plane and 4.27 along c, with a root mean square of 4.37. On their own k-mesh, these sums have 0.36 states per eV and atom at the Fermi level.", "The resistivity times λ is 15.6 × 10⁻¹⁶ Ω m² in the ab plane and 18.4 along c, with a harmonic mean of 16.5.", "The remaining notes are on the crystal's structure and ground state.", "The crystal lies 16 meV per atom above another structure of this formula, one from the Materials Project in space group P3m1."]}, "run_times": {"this_property": ["r²SCAN single point with band energies (12 atoms, 256 k-points, bands at 58 k-points): 45 s on 4 vCPUs (Intel Xeon).", "r²SCAN single point with band energies, 6 runs (12 atoms, 256 k-points): from 16 s (bands at 132 k-points) to 48 s (bands at 320 k-points) on 16 vCPUs, summing to 3.2 min.", "BoltzTraP2, band interpolation and Boltzmann transport, 4 runs (12 atoms, 7 bands): from 8 s (58 irreducible k-points) to 10 s (826 irreducible k-points) on 4 vCPUs (Intel Xeon), summing to 37 s.", "Together these used 57 vCPU-minutes."]}}